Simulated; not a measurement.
{"material": "amorphous SiO₂/largely crystalline HfO₂ with an oxide layer of 75% Al and 25% Ac", "family": "dipole layers between amorphous silica and largely crystalline hafnia", "design": {"dopant": "Ac", "codopant": "Al", "share": 75}, "added_cations_1e14_per_cm2": {"Ac": 1.81, "Al": 5.44}, "method": "Learned potentials made this structure. NEP89 quenched the two films, and PET-MAD relaxed them, and then, with every mass set to 25 u, melted the middle of the stack at 5000 K, held it at 3200 K for 4.5 ps, cooled it to 1400 K in 9 ps and then to 100 K, and relaxed it. r²SCAN at 500 eV (PAW, Γ point, dipole correction) then relaxed it for up to 12 steps, towards 0.12 eV/Å. Atoms tagged 0 stayed where the potentials put them, and those tagged 2 moved as one body. The undoped stacks' and crystalline oxides' values were calculated beforehand in the DFT code, with the same PAW files. A threshold shift is the vacuum step of a blank, which is the same stack with a layer of HfO₂, less this stack's.", "check_against_measurements": "This method missed its check: for six elements, differences between mean shifts were 0.32 V off, where 0.25 was allowed and predicting no change gives 0.44. That supports a large change's direction, and not its size. The other quantities are unchecked. No measured shift was compared for Ac. Measured with Al alone, in other stacks: +40 mV for each 10¹⁴/cm² (Suarez-Segovia et al., IEEE Electron Device Letters), and +0.12 V for 0.56 nm of its oxide (Zheng et al., IEEE Transactions on Electron Devices, 2022).", "limits": "There is no silicon channel, gate metal or fixed charge, and the layer was put at the interface by hand. The potentials have no explicit long-range electrostatics. PET-MAD's energies favour large dipoles more than r²SCAN's do, so it probably exaggerates differences between layers. The slab's free faces can set its gap. The melt's height is fixed by an assumed volume for each oxide, which the added thickness mostly repeats.", "note": "This is one small glass. Its step scatters from glass to glass by 0.6 to 1.2 V, depending on the layer, so only the mean of many is a prediction. A state's shares are as the DFT code divides it among the atoms, and another division would give other shares.", "zero_of_the_shifts": "The blank only adds HfO₂ to HfO₂, which should shift nothing, yet its vacuum step lies 0.26 ± 0.05 V from that of the stack with no layer, for an unknown cause. So the zero of these shifts is unsure by about that much, and those from the blank were mostly more negative than the measured ones. This layer's mean shift is negative from the blank and positive from the stack with no layer, so the calculation doesn't show which way it moves a threshold.", "threshold_shift_of_all_cells_V": {"mean": -0.082, "standard_error": 0.082, "cells": 128, "mean_from_the_stack_with_no_layer": 0.183}, "r2SCAN": {"vacuum_step_hafnia_less_silica_eV": -1.363, "slab_gap_eV": 4.091, "highest_filled_state_shares": {"O": 0.94, "Si": 0.02, "Hf": 0.01, "Al": 0.02, "Ac": 0.01}, "lowest_empty_state_shares": {"O": 0.6, "Si": 0.05, "Hf": 0.11, "Al": 0.19, "Ac": 0.05}, "threshold_shift_V": -0.23, "largest_force_left_eV_per_angstrom": 0.119, "dopants": {"Ac": {"effective_coordination_number": 4.1, "oxygen_bond_angstrom": 2.457, "share_of_its_oxygens_on_Si": 0.44, "share_of_its_oxygens_on_Hf": 0.44}, "Al": {"effective_coordination_number": 3.62, "oxygen_bond_angstrom": 1.754, "share_of_its_oxygens_on_Si": 0.5, "share_of_its_oxygens_on_Hf": 0.31}}, "Si_O_Si_bridges": 41, "oxygens_on_one_Si": 14, "O_O_bonds": 0}, "structure_from_the_learned_potentials": {"cell_angstrom": [10.5, 10.5, 29.0], "elements": "O O O Si O O Si O O Si Si Si O O Si Si O Si O Si O Si Si Si O O Si O Si O O O Si Si O O Si O O Si O O Si O O O O O O O O O O Si O Si Si O O Si O O O O O O O O Si O O O O O O O Hf Hf Hf Hf Hf Hf O Hf O Hf O O O O Hf O Hf O O O Hf O O Hf O O O O O O Hf Hf O O O O Hf Hf O O O O O O O O O O Hf O O O O O Hf Hf Hf Hf O Hf O Hf O O O O O Hf Al Al O O O O O O O Ac O Al Al O Al O Ac O Al O", "tags": "10010000100000111011110111110010001010000100001011110011000110000111010121122221211111121222112222112211111121212121211121222121221122221212122111111111111111111111", "positions_angstrom": [[4.232, 6.637, 12.055], [1.394, 6.51, 7.56], [8.62, 4.161, 5.302], [0.272, 6.585, 11.194], [8.257, 10.079, 8.842], [5.277, 7.773, 5.774], [3.845, 8.242, 6.342], [9.301, 0.424, 6.741], [5.234, 8.287, 10.307], [4.896, 7.31, 9.053], [1.675, 0.043, 8.928], [8.517, 4.153, 8.43], [9.757, 8.275, 7.474], [2.667, 0.768, 7.891], [8.473, 10.112, 10.489], [7.09, 2.296, 11.118], [5.829, 2.474, 12.152], [6.628, 7.547, 6.628], [4.221, 5.943, 9.541], [3.157, 10.384, 13.22], [4.122, 2.007, 10.114], [7.682, 8.79, 12.987], [4.367, 3.67, 6.345], [4.842, 8.173, 11.862], [9.952, 10.464, 11.09], [9.546, 5.642, 11.834], [8.208, 4.885, 11.36], [0.513, 7.812, 12.159], [2.022, 5.938, 6.177], [6.277, 7.185, 8.195], [8.018, 8.814, 11.368], [3.202, 4.806, 6.211], [3.911, 0.792, 6.88], [8.727, 9.536, 7.392], [6.51, 2.724, 9.652], [3.847, 7.892, 7.946], [0.829, 0.571, 11.667], [3.892, 2.138, 5.922], [4.679, 3.568, 7.934], [0.535, 7.675, 8.28], [0.061, 2.708, 6.471], [8.276, 3.26, 11.64], [7.195, 4.681, 5.973], [7.486, 8.92, 6.56], [1.434, 8.998, 8.524], [0.747, 5.16, 5.46], [0.654, 2.088, 12.226], [3.81, 9.864, 6.1], [10.449, 7.107, 9.678], [7.483, 0.77, 11.011], [6.034, 8.326, 12.987], [4.999, 1.355, 17.906], [7.202, 4.192, 7.511], [10.064, 4.243, 6.122], [6.816, 5.366, 12.044], [4.73, 2.557, 16.835], [5.148, 2.332, 8.863], [7.341, 6.294, 5.912], [0.371, 0.977, 8.727], [4.271, 2.424, 11.667], [1.954, 0.282, 10.515], [2.702, 7.331, 5.588], [9.688, 4.899, 7.573], [8.979, 2.593, 8.547], [5.714, 4.137, 5.495], [1.557, 5.594, 11.063], [3.525, 1.433, 12.708], [8.205, 4.995, 9.752], [9.943, 1.676, 7.595], [3.574, 9.886, 14.681], [5.21, 1.019, 7.876], [3.769, 9.316, 12.157], [9.997, 0.816, 23.698], [1.32, 9.56, 18.047], [8.331, 9.353, 18.134], [1.248, 3.209, 21.682], [3.0, 4.627, 22.163], [1.248, 1.964, 23.269], [8.254, 7.209, 23.273], [8.387, 3.06, 19.498], [6.5, 4.628, 22.162], [8.323, 0.704, 15.403], [6.234, 5.958, 16.192], [8.452, 8.132, 19.697], [6.591, 10.248, 16.218], [2.953, 0.242, 18.265], [6.772, 7.056, 19.332], [8.259, 8.458, 21.69], [3.943, 4.078, 11.654], [1.249, 5.737, 21.882], [10.0, 9.873, 22.176], [1.251, 8.458, 21.689], [1.16, 3.017, 19.561], [9.99, 1.756, 19.488], [10.004, 8.505, 23.652], [2.999, 8.507, 23.646], [8.249, 1.962, 23.268], [2.997, 3.259, 23.638], [1.727, 6.425, 14.431], [6.452, 5.439, 18.226], [9.998, 3.258, 23.643], [4.748, 0.488, 21.879], [1.127, 1.508, 17.565], [10.066, 9.616, 19.997], [6.384, 9.56, 19.984], [2.977, 7.056, 19.941], [4.691, 8.134, 19.568], [2.876, 5.621, 18.302], [4.751, 5.741, 21.874], [1.512, 4.031, 17.825], [6.497, 3.258, 23.633], [2.976, 4.324, 19.997], [2.997, 9.875, 22.172], [6.721, 0.172, 18.271], [3.004, 6.064, 23.691], [6.328, 4.34, 20.037], [8.251, 0.485, 21.883], [10.053, 4.206, 20.074], [1.466, 3.493, 14.83], [2.993, 1.797, 19.539], [2.999, 0.818, 23.694], [4.864, 3.827, 17.958], [1.247, 0.486, 21.884], [4.746, 3.215, 21.679], [6.499, 9.876, 22.171], [4.559, 9.362, 17.881], [6.501, 6.065, 23.69], [3.102, 9.64, 19.971], [8.255, 3.209, 21.681], [8.252, 5.738, 21.879], [10.033, 0.177, 18.123], [4.879, 2.77, 19.728], [4.748, 1.964, 23.263], [4.752, 7.211, 23.269], [10.0, 6.063, 23.695], [10.001, 4.624, 22.167], [9.836, 10.178, 16.015], [1.251, 7.21, 23.274], [8.048, 4.323, 18.04], [6.502, 8.507, 23.643], [10.007, 7.03, 19.603], [4.75, 8.463, 21.687], [6.497, 0.818, 23.692], [1.222, 8.054, 19.495], [3.216, 5.57, 10.866], [2.594, 5.036, 14.742], [8.279, 1.369, 17.538], [5.676, 3.082, 15.676], [8.499, 7.784, 13.903], [4.381, 4.946, 14.035], [4.638, 6.655, 18.107], [3.452, 5.009, 16.272], [6.685, 1.787, 19.676], [5.238, 8.409, 15.72], [3.272, 2.093, 16.378], [1.707, 2.846, 16.551], [0.262, 2.67, 13.788], [1.554, 6.92, 17.832], [5.134, 4.779, 15.601], [1.493, 10.332, 13.031], [0.319, 8.187, 14.406], [9.377, 2.228, 14.634], [5.186, 5.154, 12.513], [7.809, 10.258, 13.688]]}, "structure_after_r2SCAN": {"cell_angstrom": [10.5, 10.5, 29.0], "elements": "O O O Si O O Si O O Si Si Si O O Si Si O Si O Si O Si Si Si O O Si O Si O O O Si Si O O Si O O Si O O Si O O O O O O O O O O Si O Si Si O O Si O O O O O O O O Si O O O O O O O Hf Hf Hf Hf Hf Hf O Hf O Hf O O O O Hf O Hf O O O Hf O O Hf O O O O O O Hf Hf O O O O Hf Hf O O O O O O O O O O Hf O O O O O Hf Hf Hf Hf O Hf O Hf O O O O O Hf Al Al O O O O O O O Ac O Al Al O Al O Ac O Al O", "tags": "10010000100000111011110111110010001010000100001011110011000110000111010121122221211111121222112222112211111121212121211121222121221122221212122111111111111111111111", "positions_angstrom": [[4.274, 6.593, 12.051], [1.394, 6.51, 7.56], [8.62, 4.161, 5.302], [0.286, 6.574, 11.176], [8.257, 10.079, 8.842], [5.277, 7.773, 5.774], [3.845, 8.242, 6.342], [9.301, 0.424, 6.741], [5.231, 8.294, 10.296], [4.896, 7.31, 9.053], [1.675, 0.043, 8.928], [8.517, 4.153, 8.43], [9.757, 8.275, 7.474], [2.667, 0.768, 7.891], [8.482, 10.099, 10.484], [7.101, 2.275, 11.103], [5.837, 2.48, 12.132], [6.628, 7.547, 6.628], [4.234, 5.941, 9.545], [3.163, 10.321, 13.221], [4.131, 1.974, 10.106], [7.73, 8.732, 12.937], [4.367, 3.67, 6.345], [4.842, 8.145, 11.847], [9.958, 10.455, 11.075], [9.58, 5.615, 11.82], [8.242, 4.863, 11.351], [0.523, 7.816, 12.125], [2.022, 5.938, 6.177], [6.277, 7.185, 8.195], [8.052, 8.769, 11.322], [3.202, 4.806, 6.211], [3.911, 0.792, 6.88], [8.727, 9.536, 7.392], [6.518, 2.714, 9.64], [3.847, 7.892, 7.946], [0.844, 0.524, 11.666], [3.892, 2.138, 5.922], [4.679, 3.568, 7.934], [0.535, 7.675, 8.28], [0.061, 2.708, 6.471], [8.293, 3.235, 11.616], [7.195, 4.681, 5.973], [7.486, 8.92, 6.56], [1.434, 8.998, 8.524], [0.747, 5.16, 5.46], [0.688, 2.058, 12.179], [3.81, 9.864, 6.1], [10.441, 7.094, 9.664], [7.473, 0.742, 11.013], [6.056, 8.346, 12.934], [5.149, 1.139, 17.816], [7.202, 4.192, 7.511], [10.064, 4.243, 6.122], [6.853, 5.355, 12.023], [4.871, 2.327, 16.733], [5.148, 2.332, 8.863], [7.341, 6.294, 5.912], [0.371, 0.977, 8.727], [4.274, 2.384, 11.66], [1.964, 0.245, 10.511], [2.702, 7.331, 5.588], [9.688, 4.899, 7.573], [8.979, 2.593, 8.547], [5.714, 4.137, 5.495], [1.565, 5.588, 11.017], [3.564, 1.369, 12.706], [8.213, 4.992, 9.746], [9.943, 1.676, 7.595], [3.618, 9.79, 14.659], [5.21, 1.019, 7.876], [3.732, 9.252, 12.132], [10.155, 0.542, 23.599], [1.471, 9.352, 17.941], [8.489, 9.146, 18.04], [1.406, 2.935, 21.583], [3.158, 4.352, 22.064], [1.406, 1.69, 23.171], [8.411, 6.934, 23.174], [8.536, 2.792, 19.373], [6.658, 4.354, 22.064], [8.433, 0.616, 15.358], [6.374, 5.731, 16.119], [8.614, 7.9, 19.594], [6.74, 10.126, 16.161], [3.111, 0.011, 18.157], [6.958, 6.816, 19.216], [8.417, 8.184, 21.592], [3.933, 4.037, 11.622], [1.407, 5.463, 21.784], [10.158, 9.599, 22.077], [1.409, 8.184, 21.591], [1.31, 2.771, 19.464], [10.158, 1.499, 19.432], [10.161, 8.231, 23.554], [3.157, 8.233, 23.547], [8.407, 1.688, 23.169], [3.155, 2.985, 23.539], [1.827, 6.234, 14.301], [6.615, 5.196, 18.127], [10.156, 2.984, 23.544], [4.906, 0.214, 21.78], [1.264, 1.316, 17.487], [10.229, 9.364, 19.904], [6.541, 9.3, 19.898], [3.115, 6.812, 19.86], [4.844, 7.888, 19.471], [3.018, 5.397, 18.226], [4.909, 5.467, 21.776], [1.656, 3.821, 17.751], [6.654, 2.984, 23.535], [3.143, 4.067, 19.908], [3.155, 9.601, 22.073], [6.873, -0.046, 18.211], [3.162, 5.79, 23.592], [6.474, 4.096, 19.934], [8.409, 0.211, 21.785], [10.2, 3.944, 19.969], [1.597, 3.337, 14.783], [3.142, 1.542, 19.449], [3.156, 0.544, 23.595], [5.017, 3.598, 17.847], [1.405, 0.212, 21.786], [4.904, 2.94, 21.581], [6.656, 9.602, 22.073], [4.727, 9.136, 17.8], [6.658, 5.79, 23.592], [3.247, 9.388, 19.868], [8.413, 2.935, 21.583], [8.409, 5.464, 21.78], [10.191, -0.035, 18.039], [5.018, 2.542, 19.624], [4.905, 1.69, 23.165], [4.91, 6.937, 23.171], [10.158, 5.789, 23.597], [10.158, 4.35, 22.069], [9.944, 10.072, 15.937], [1.409, 6.936, 23.175], [8.208, 4.076, 17.934], [6.66, 8.232, 23.544], [10.163, 6.796, 19.479], [4.908, 8.189, 21.588], [6.654, 0.544, 23.593], [1.376, 7.83, 19.386], [3.223, 5.545, 10.862], [2.713, 4.879, 14.68], [8.422, 1.203, 17.539], [5.807, 2.863, 15.568], [8.446, 7.672, 13.874], [4.497, 4.816, 13.983], [4.798, 6.396, 18.062], [3.58, 4.808, 16.204], [6.812, 1.54, 19.62], [5.395, 8.262, 15.594], [3.403, 1.878, 16.302], [1.848, 2.649, 16.471], [0.339, 2.606, 13.758], [1.721, 6.718, 17.725], [5.265, 4.568, 15.525], [1.5, 10.3, 13.041], [0.339, 7.99, 14.417], [9.468, 2.164, 14.621], [5.23, 5.085, 12.448], [7.946, 10.191, 13.636]]}, "run_times": ["melt and quench of 2 cells with the learned potential PET-MAD, 64 runs (164 atoms): 2,962 to 7,570 s each on 4 vCPUs (AMD EPYC).", "r²SCAN relaxation, 128 runs (164 atoms): 256 to 1,338 s each on 16 vCPUs (AMD EPYC, Intel Xeon).", "HSE06 single point, 4 runs (164 atoms): 573 to 1,251 s each on 16 vCPUs (AMD EPYC, Intel Xeon)."]}